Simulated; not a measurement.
{"formula": "CuAu2Sn4", "space_group": "C2/m", "property": "relaxed structure and formation energy", "method": {"name": "r²SCAN", "program": "dft", "known_error": "On alloys and other crystals with few anions or none in our tests, it missed measured formation enthalpies by 0.05 eV per atom and volumes by 1.5% on average. Its competing phases and elements may have used any of our builds. Put on one zero, their energies agreed within 0.13 meV per atom in nine of ten, but about one magnetic run in fifty ended in another state."}, "notes": ["A learned potential took the relaxation's first steps, and DFT finished it. No distortion of lower symmetry was looked for, except any that an order of spins or orbitals brings, so the crystal may be unstable against one.", "The values with spin–orbit coupling rest on a further run, with no atom moved. All the others leave it out.", "The hull is built from a list of measured and predicted phases of these elements, in the same method. Most of those were relaxed by a learned potential and then loosely by DFT, which in a few left the potential's cell as it was.", "In our tests the cohesive energies of 22 transition metals missed by 0.4 eV per atom on average, and a compound carries its elements' errors in proportion.", "The states at the Fermi level are averaged over about 0.1 eV.", "A label such as Sn1 counts that element's sites, in the structure's order.", "The formation energy is relative to fcc Cu, fcc Au and grey Sn.", "Our list of phases has no other structure of this formula, so none was compared.", "r²SCAN puts grey tin, the reference for Sn, about 0.1 eV per atom too far below white tin, the metal (against the real difference in Mehl et al., arXiv:2010.07168). So a metal's formation energy can be about 0.1 eV too high for each Sn atom, as our fit to measured intermetallics also finds, with a wide scatter. That changes its energy above the hull only where elemental Sn is a competing phase."], "structure": {"cell": {"a": 12.8, "b": 4.185, "c": 7.058, "beta": 123.52}, "sites": [["Cu", "2a", 0, 0, 0], ["Au", "4i", 0.251, 0, 0.243], ["Sn", "4i", 0.1077, 0, 0.7582], ["Sn", "4i", 0.3872, 0, 0.7136]], "relaxed_in": "r²SCAN", "before_relaxation": {"source": "a calculated one from the Alexandria database", "space_group": "C2/m", "cell": {"a": 12.88, "b": 4.272, "c": 7.055, "beta": 122.59}, "sites": [["Cu", "2a", 0, 0, 0], ["Au", "4i", 0.2499, 0, 0.2421], ["Sn", "4i", 0.1084, 0, 0.7541], ["Sn", "4i", 0.3888, 0, 0.7143]]}}, "values": {"formation_energy_eV_per_atom": -0.071, "energy_above_hull_meV_per_atom": 15, "cohesive_energy_eV_per_atom": 3.47, "band_gap_eV": 0.0, "states_at_fermi_level_per_eV_per_atom": 0.31, "unenhanced_sommerfeld_coefficient_mJ_per_K2_per_mol_of_atoms": 0.73, "density_g_per_cm3": 9.82, "volume_Å3_per_atom": 22.51, "magnetic_order": "none", "formation_energy_with_spin_orbit_eV_per_atom": -0.079, "band_gap_with_spin_orbit_eV": 0.0, "states_at_fermi_level_with_spin_orbit_per_eV_per_atom": 0.31, "dimensions_of_bonding": 3, "is_polar": false, "nearest_neighbours_Å": {"Cu–Au": 2.68, "Cu–Sn": 2.71}, "neighbours": {"Cu": "2 Au at 2.68 Å and 6 Sn (4 at 2.71 and 2 at 2.72 Å)", "Au": "1 Cu at 2.68 Å and 6 Sn (3 at 2.77, 1 at 2.85 and 2 at 2.86 Å)", "Sn1": "1 Cu at 2.72 Å, 3 Au (2 at 2.77 and 1 at 2.85 Å) and 3 Sn (1 at 3.13 and 2 at 3.39 Å)", "Sn2": "2 Cu at 2.71 Å, 3 Au (1 at 2.77 and 2 at 2.86 Å) and 3 Sn (2 at 3.39 and 1 at 3.43 Å)"}, "lowest_mixture_of_other_formulas": [{"formula": "CuAuSn2", "space_group": "P-3m1", "share_of_atoms": 0.571, "formation_energy_eV_per_atom": -0.079, "structure_is_from": "OQMD"}, {"formula": "Au2Sn3", "space_group": "Pnma", "share_of_atoms": 0.357, "formation_energy_eV_per_atom": -0.115, "structure_is_from": "our own calculations"}, {"formula": "Sn", "share_of_atoms": 0.071}], "energy_above_that_mixture_meV_per_atom": 15}, "notes_on_the_results": {"notes": ["The relaxed crystal is itself among the listed phases, one from Alexandria.", "No lower state came from starting with parallel spins."]}, "run_times": {"relaxation_and_ground_state": ["The learned potential PET-MAD, first guess at the structure, which DFT may not use (7 atoms): 10 s on 4 vCPUs (AMD EPYC).", "r²SCAN single point, 4 runs (7 atoms): from 8 s (225 k-points, light settings) to 25 s (225 k-points, spin-polarised, light settings) on 4 vCPUs, summing to 57 s.", "r²SCAN single point (7 atoms, 576 k-points): 14 s on 16 vCPUs (AMD EPYC).", "r²SCAN relaxation, 2 runs (7 atoms): 14 s (270 k-points, 6 steps) and 20 s (576 k-points, 5 steps) on 16 vCPUs (AMD EPYC).", "r²SCAN single point with band energies (7 atoms, 288 k-points, bands at 372 k-points): 16 s on 16 vCPUs (AMD EPYC).", "r²SCAN single point with density of states (7 atoms, 135 k-points, 1,080-point k-mesh for the density of states): 14 s on 16 vCPUs (AMD EPYC).", "r²SCAN+SOC single point with density of states (7 atoms, 135 k-points, 1,080-point k-mesh for the density of states): 40 s on 16 vCPUs (Intel Xeon).", "Together these used 36 vCPU-minutes."]}}